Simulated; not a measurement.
{"formula": "BaCaNiGa", "space_group": "R3m", "property": "one free layer's structure and bands, and the energy to peel it off the crystal", "method": {"name": "r²SCAN+rVV10", "program": "dft", "known_error": "Layers with moments or a Hubbard U are all but untested against measurement, and in our tests of r²SCAN+rVV10 on others its exfoliation energies lay within the wide scatter of measurements for three crystals and 35% under the one measurement for a fourth, and of gapless layers only graphene has been compared, whose work function it put 0.3 eV too low."}, "notes": ["Energies are for each Å² that the layer has in the crystal.", "The layer is polar, so its work functions are for its lower face and then its upper one, by the heights in its structure.", "The layer's values leave out spin–orbit coupling.", "The free layer keeps the order of spins that it has within the crystal, though the crystal as a whole is antiferromagnetic, and no other was tried.", "r²SCAN can give a metal moments that the real one lacks, so the layer's may be false, and so may the bands that it has with them.", "The crystal's spins or orbitals distort it. The bulk structure given here averages that out, but the layer keeps it, and its strain and contacts are counted from the distorted crystal.", "The layer was relaxed with about 14 Å of vacuum between its images, keeping its symmetry, and wasn't tested for distortions or unstable vibrations. Its cell is converged to about 0.3% by its stress, with any steps made between relaxations in fixed cells.", "The space group and the ground state are the bulk crystal's, as are the sizes of the errors in the later notes, though their warnings about the method hold for the layer too."], "caution": "Some of these results are doubtful; see the notes after them.", "structure": {"free_layer": {"layer_group_in_its_standard_setting": "cm11", "cell": {"a": 4.266, "b": 4.286, "gamma": 119.85}, "columns": ["element", "x", "y", "height_Å", "moment_within_its_sphere_μB"], "atoms": [["Ba", 0.1635, 0.3271, 1.93, -0.03], ["Ca", 0.1642, 0.3284, -1.93, 0.0], ["Ni", 0.4983, 0.9967, -0.222, -0.16], ["Ga", 0.8313, 0.6627, -0.233, -0.02]], "relaxed_in": "r²SCAN+rVV10"}, "bulk_crystal": {"cell": {"a": 4.217, "c": 23.981}, "sites": [["Ba", "3a", 0, 0, 0], ["Ca", "3a", 0, 0, 0.1707], ["Ni", "3a", 0, 0, 0.4275], ["Ga", "3a", 0, 0, 0.7615]], "relaxed_in": "r²SCAN+rVV10", "starting_structure": "a calculated one from the Alexandria database"}}, "values": {"exfoliation_energy_meV_per_Å2": 39.9, "exfoliation_energy_meV_per_atom": 154, "exfoliation_energy_from_a_better_stacking_meV_per_Å2": 40.4, "layer_band_gap_eV": 0.0, "layer_states_at_fermi_level_per_eV_per_atom": 0.94, "layer_work_function_eV": [2.72, 2.89], "layer_step_in_vacuum_level_eV": 0.16, "layer_magnetic_order": "ferromagnetic", "layer_net_moment_μB_per_formula_unit": 0.37, "layer_thickness_between_outermost_nuclei_Å": 3.86, "layer_strain_when_freed_percent": {"least": -0.4, "greatest": 3.4}, "layer_spacing_in_the_crystal_Å": 7.99, "shortest_contact_between_layers_Å": 4.55}, "ground_state": {"method": "r²SCAN+rVV10", "program": "dft", "energy_above_hull_meV_per_atom": 90, "magnetic_order": "antiferromagnetic"}, "notes_on_the_results": {"notes": ["Those differ slightly, which adds to the error of any difference between the runs, and can by itself fail a check.", "By an estimate from runs of rigid layers, the crystal would gain 0.5 meV/Å² by sliding its layers to another stacking.", "The shortest contact between the crystal's layers is Ba–Ca, which may be partly a chemical bond, unlike those in the van der Waals crystals of our tests.", "The remaining notes are on the crystal's structure and ground state.", "Only some starts reach its moments, and DFT often gives such a metal moments that the real one lacks, so this one's may not be real.", "In its magnetic order, a distortion strains the crystal by up to 2.8% and shifts atoms by up to 0.07 Å, which is averaged out in the structure that is given."]}, "run_times": {"this_property": ["r²SCAN+rVV10 single point, 6 runs (8 atoms, 936 k-points, spin-polarised): 57 s to 2.3 min each on 16 vCPUs (AMD EPYC), summing to 8.9 min.", "r²SCAN+rVV10 single point (8 atoms, 104 k-points, spin-polarised, cell with vacuum): 11 min on 16 vCPUs (AMD EPYC).", "r²SCAN+rVV10 single point (4 atoms, 169 k-points, spin-polarised, cell with vacuum): 2.5 min on 4 vCPUs (AMD EPYC).", "r²SCAN+rVV10 relaxation in a fixed cell, 6 runs (8 atoms, 104 k-points, spin-polarised, cell with vacuum): from 3.0 min (3 steps) to 5.5 min (4 steps) on 16 vCPUs (AMD EPYC), summing to 26 min.", "r²SCAN+rVV10 single point with band energies (4 atoms, 169 k-points, bands at 229 k-points, spin-polarised, cell with vacuum): 66 s on 16 vCPUs (AMD EPYC).", "Together these used 13 vCPU-hours."]}}